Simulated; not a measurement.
{"formula": "C9H21Cl2N3OPt", "space_group": "P-1", "property": "band gap", "method": {"name": "HSE06, without phonons or spin–orbit coupling, but for the values that name the coupling", "program": "dft", "known_error": "In our tests on crystals of molecules or rare-gas atoms, HSE06's gap was 2 to 4.6 eV narrower than our G₀W₀'s and 3.8 narrower than one measured band gap, though 0.3 above one edge of absorption."}, "notes": ["If this gap lies between the filled and the empty d levels of Pt, excitations within that shell can absorb light far below it.", "The change that spin–orbit coupling makes to the gap is from HSE06 made self-consistent with it.", "Coordinates of k are in the reciprocal axes of the conventional cell."], "structure": {"cell": {"a": 7.468, "b": 8.198, "c": 11.813, "alpha": 69.81, "beta": 83.62, "gamma": 85.17}, "sites": [["N", "2i", 0.0938, 0.2313, 0.3164], ["N", "2i", 0.2706, 0.8103, 0.5528], ["N", "2i", 0.3892, 0.8821, 0.9403], ["H", "2i", 0.034, 0.6118, 0.5279], ["H", "2i", 0.0443, 0.455, 0.0946], ["H", "2i", 0.0601, 0.3714, 0.8627], ["H", "2i", 0.1058, 0.4113, 0.6315], ["H", "2i", 0.1578, 0.4882, 0.2758], ["H", "2i", 0.1813, 0.2174, 0.2457], ["H", "2i", 0.1685, 0.2018, 0.3893], ["H", "2i", 0.2597, 1.0972, 0.9782], ["H", "2i", 0.1246, -0.0136, 0.9156], ["H", "2i", 0.221, 0.7209, 0.8177], ["H", "2i", 0.2346, 0.8421, 0.4661], ["H", "2i", 0.2189, 0.7131, 0.0717], ["H", "2i", 0.2928, 0.5167, 0.9167], ["H", "2i", 0.2944, 0.1187, 0.8214], ["H", "2i", 0.4464, 0.6327, 0.0581], ["H", "2i", 0.3974, 0.854, 0.5441], ["H", "2i", 0.3672, 0.571, 0.5412], ["H", "2i", 0.3907, 0.4124, 0.7478], ["H", "2i", 0.3875, 0.7923, 0.1297], ["H", "2i", 0.4894, 0.6114, 0.7192], ["H", "2i", 0.475, 0.0244, 0.2268], ["Pt", "2i", 0.0953, 0.9529, 0.6319], ["C", "2i", 0.035, 0.4187, 0.2842], ["C", "2i", 0.0484, 0.5137, 0.8365], ["C", "2i", 0.0922, 0.5511, 0.6146], ["C", "2i", 0.2345, 0.5816, 0.8305], ["C", "2i", 0.2601, 0.0298, 0.9127], ["C", "2i", 0.2791, 0.6171, 0.6058], ["C", "2i", 0.3599, 0.7467, 0.0569], ["C", "2i", 0.3603, 0.5522, 0.7273], ["C", "2i", 0.4775, 0.1346, 0.1409], ["O", "2i", 0.3659, 0.2593, 0.1236], ["Cl", "2i", 0.109, 0.8789, 0.2855], ["Cl", "2i", 0.3108, 0.1653, 0.5671]], "relaxed_in": "r²SCAN+rVV10", "starting_structure": "a measured one from the Crystallography Open Database"}, "values": {"band_gap_eV": 4.31, "gap_type": "indirect, but nearly direct", "valence_top_at": "zone-boundary point k = (0, 0, 0.5)", "conduction_bottom_at": "zone-boundary point k = (0.5, 0, 0.5)", "least_direct_gap_eV": 4.33, "least_direct_gap_at": "zone-boundary point k = (0.5, 0, 0.5)", "band_gap_with_spin_orbit_eV": 4.16, "least_direct_gap_with_spin_orbit_eV": 4.18}, "ground_state": {"method": "r²SCAN+rVV10", "program": "dft", "energy_above_hull_meV_per_atom": 121, "band_gap_eV": 3.08, "band_gap_with_spin_orbit_eV": 2.92, "magnetic_order": "none"}, "notes_on_the_results": {"notes": ["The remaining notes are on the crystal's structure and ground state.", "Its volume ends 7% smaller than in the measured structure from which it began. The calculation leaves out thermal and zero-point expansion."]}, "run_times": {"this_property": ["HSE06 single point with band energies, 2 runs (74 atoms): 17 s (8 k-points, bands at 2 k-points) and 23 s (12 k-points, bands at 6 k-points) on 32 vCPUs (AMD EPYC).", "HSE06+SOC single point with band energies (74 atoms, 8 k-points, bands at 2 k-points): 2.3 min on 32 vCPUs (AMD EPYC).", "Together these used 96 vCPU-minutes."]}}